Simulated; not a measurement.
{"material": "LaCu₂ on c-BN(110)", "family": "contacts to nitride semiconductors", "design": {"semiconductor": "c-BN", "face": "(110)", "contact": "LaCu2"}, "name": "LaCu₂ on c-BN(110)", "semiconductor": "c-BN", "semiconductor_face": "(110)", "contact": "LaCu2", "contact_structure": "relaxed from COD 1524225", "contact_space_group": "P6/mmm", "spin": "none, so any magnetic order is left out", "terminating_element": null, "segregated_element": null, "method": "Periodic cells of alternating semiconductor and contact, each with two interfaces and its own orientation of the contact, which takes the strain. The learned potential PET-MAD chose each cell's endings and arrangement. Our DFT code then relaxed all but the semiconductor's middle in r²SCAN (PAW, 480 eV). A barrier joins r²SCAN's Fermi level to the bulk's HSE06 band edges through the electrostatic potential in that middle, with spin–orbit coupling in the valence edge. It and the interface energy are means of the cell's two interfaces. The interface energy is against the bulk semiconductor and the strained contact, whose strain energy is the learned potential's, at the chemical potentials given, which are in the middle of any range that is left free, and against the pure element for any added atoms. That with no reservoir has each cell at the potentials that favour it least, of those that the two crystals allow. A relaxation has settled once its forces are under 0.12 eV/Å and the next step promises under 0.03 eV, or once they are under 0.35 eV/Å and two steps have gained under 0.03 eV.", "check_against_measurements": {"summary": "This method failed its comparison with measurements on such contacts. Against published electron barriers of 13 contacts on GaN and AlN, it was 1.16 eV off (root mean square), though studies of n-type and p-type layers differ by more than that among themselves. Within one study, the difference between two contacts was 1.00 eV off, which is worse than the 0.42 eV of predicting none. AlGaN₂, BN, most compounds and interface energies are unchecked. That comparison came before the search was made to favour stoichiometric faces, and a rerun of most of its cases was still worse than predicting none. The calculated gaps of GaN and AlN are 3.15 and 5.61 eV, against a measured 3.43 (Liu et al., MRS Proceedings) and 6.02 (Physical Review B 82, 075208, 2010). So these values are this method's, and aren't known to be a real contact's.", "properties": {}}, "notes": ["every interface is clean and at 0 K; the search lets the outer 3 to 4 Å of each crystal mix, which for a reactive metal can take up most or all of the contact, as that may be only 11 Å thick", "the search is short and can miss the lowest arrangement, and the barriers have no image lowering or band bending", "the k-mesh is shifted to leave out the zone's centre, so states at a band's very edge aren't sampled; a negative barrier means that the Fermi level lies in the band, and its size is rough", "VASP supplied the band edges' small steps from the k-mesh to the true extrema, and the spin–orbit shift", "in choosing the cells, any more or less N than a stoichiometric face has was priced at whichever end of the semiconductor's range of chemical potentials favours it least"], "electron_barrier_eV": 2.3, "hole_barrier_eV": 3.48, "hse06_band_gap_eV": 5.78, "interface_energy_J_per_m2": 2.86, "interface_energy_with_no_reservoir_J_per_m2": 3.12, "values_are": "means over the cells", "cells_without_a_result": 0, "barrier_standard_error_eV": 0.28, "barrier_standard_error_is": "from the difference between a cell's two interfaces", "chemical_potentials_against_the_elements_eV": {"B": -1.32, "N": -1.32, "La": -0.3, "Cu": -0.15}, "cells": [{"contact_face": "(11-20)", "contact_strains_percent": [-0.8, -3.0], "area_angstrom2": 55.4, "formula": "B83Cu22La15N84", "electron_barrier_eV": 2.25, "hole_barrier_eV": 3.53, "interface_energy_J_per_m2": 2.75, "rough_electron_barriers_at_the_semiconductors_upper_and_lower_faces_from_the_field_in_its_middle_eV": [1.69, 2.82], "k_mesh": [4, 4, 1], "largest_force_eV_per_angstrom": 0.253, "relaxation_settled": true, "thickest_mixed_layer_angstrom": 0.0, "contact_atoms": 37, "contact_atoms_over_3.6_angstrom_from_the_semiconductors": 30, "structure_from_the_learned_potential": {"lattice_angstrom": [[0.0, 7.227, 0.0], [-7.665, 0.0, 0.0], [-2.547, 1.477, 33.781]], "species": ["La", "La", "Cu", "Cu", "Cu", "Cu", "La", "La", "Cu", "Cu", "La", "N", "N", "N", "N", "N", "N", "B", "B", "B", "B", "B", "B", "B", "N", "N", "N", "N", "B", "N", "B", "N", "B", "B", "B", "N", "N", "N", "N", "B", "N", "B", "N", "B", "B", "B", "B", "B", "N", "N", "N", "N", "N", "N", "B", "B", "B", "B", "N", "N", "N", "N", "N", "N", "B", "B", "B", "B", "B", "B", "N", "N", "N", "N", "N", "N", "B", "B", "B", "B", "B", "B", "N", "N", "N", "N", "N", "N", "B", "B", "B", "B", "B", "B", "N", "N", "N", "N", "N", "N", "B", "B", "B", "B", "B", "B", "N", "N", "N", "N", "N", "N", "B", "B", "B", "B", "B", "B", "N", "N", "N", "N", "N", "N", "B", "B", "B", "B", "B", "B", "B", "B", "B", "N", "B", "B", "B", "N", "N", "N", "N", "N", "B", "B", "B", "B", "B", "B", "N", "N", "N", "N", "N", "N", "B", "B", "B", "B", "N", "N", "B", "B", "N", "N", "N", "N", "B", "B", "B", "B", "B", "B", "N", "N", "N", "N", "N", "N", "La", "La", "Cu", "Cu", "Cu", "Cu", "La", "La", "Cu", "Cu", "Cu", "Cu", "La", "La", "Cu", "Cu", "Cu", "Cu", "La", "La", "Cu", "Cu", "Cu", "Cu", "La", "La"], "cartesian_positions_angstrom": [[-5.663, 6.06, -12.689], [-2.02, 6.064, -12.681], [-3.839, 1.254, -12.562], [-3.836, 3.727, -12.459], [-0.01, 3.755, -12.417], [-0.008, 1.164, -12.396], [-5.776, 2.388, -10.499], [-1.907, 2.383, -10.493], [-3.843, 0.075, -10.409], [-3.835, 4.92, -10.298], [0.005, 6.488, -9.442], [-1.383, 0.947, -8.413], [-6.269, 0.95, -8.413], [-1.264, 4.41, -8.345], [-6.384, 4.408, -8.353], [-3.828, 0.875, -8.329], [-3.822, 4.437, -8.316], [-2.555, 0.202, -8.111], [-5.1, 0.197, -8.113], [0.01, 3.706, -8.102], [-2.54, 3.772, -8.038], [-5.105, 3.774, -8.038], [-1.268, 1.748, -7.088], [-6.39, 1.754, -7.09], [-0.0, 2.647, -7.076], [-2.544, 6.312, -7.069], [-5.112, 6.307, -7.065], [-2.548, 2.691, -7.031], [-3.828, 1.834, -7.018], [-5.108, 2.693, -7.029], [-3.826, 5.448, -7.014], [0.006, 6.226, -6.99], [-1.255, 5.439, -6.962], [-6.402, 5.434, -6.965], [-7.662, 7.197, -5.781], [-1.275, 0.883, -5.772], [-6.388, 0.885, -5.777], [-3.836, 0.9, -5.757], [-3.826, 4.52, -5.742], [-2.551, 0.007, -5.728], [-1.279, 4.491, -5.741], [0.009, 3.589, -5.73], [-6.37, 4.492, -5.741], [-5.116, 0.004, -5.726], [-2.551, 3.612, -5.704], [-5.099, 3.613, -5.702], [-1.275, 1.791, -4.474], [-6.386, 1.79, -4.478], [-2.554, 6.32, -4.479], [-7.664, 2.689, -4.482], [-2.557, 2.695, -4.473], [-5.108, 6.318, -4.477], [-5.104, 2.693, -4.473], [0.004, 6.323, -4.473], [-3.829, 1.799, -4.459], [-3.829, 5.422, -4.459], [-1.269, 5.421, -4.454], [-6.389, 5.419, -4.454], [-1.278, 4.517, -3.194], [-1.278, 0.903, -3.194], [-6.387, 4.517, -3.194], [-6.387, 0.903, -3.194], [-3.832, 4.517, -3.194], [-3.832, 0.903, -3.194], [0.0, 0.0, -3.194], [0.0, 3.613, -3.194], [-5.11, 0.0, -3.194], [-5.11, 3.613, -3.194], [-2.555, 0.0, -3.194], [-2.555, 3.613, -3.194], [0.0, 6.323, -1.916], [0.0, 2.71, -1.916], [-5.11, 6.323, -1.916], [-5.11, 2.71, -1.916], [-2.555, 6.323, -1.916], [-2.555, 2.71, -1.916], [-6.387, 1.807, -1.916], [-6.387, 5.42, -1.916], [-3.832, 1.807, -1.916], [-3.832, 5.42, -1.916], [-1.278, 1.807, -1.916], [-1.278, 5.42, -1.916], [-6.387, 0.903, -0.639], [-6.387, 4.517, -0.639], [-3.832, 0.903, -0.639], [-3.832, 4.517, -0.639], [-1.278, 0.903, -0.639], [-1.278, 4.517, -0.639], [-5.11, 3.613, -0.639], [-5.11, 7.227, -0.639], [-2.555, 3.613, -0.639], [-2.555, 7.227, -0.639], [0.0, 3.613, -0.639], [0.0, 7.227, -0.639], [-5.11, 2.71, 0.639], [-5.11, 6.323, 0.639], [-2.555, 2.71, 0.639], [-2.555, 6.323, 0.639], [-7.665, 2.71, 0.639], [-7.665, 6.323, 0.639], [-3.832, 5.42, 0.639], [-3.832, 1.807, 0.639], [-1.278, 5.42, 0.639], [-1.278, 1.807, 0.639], [-6.387, 5.42, 0.639], [-6.387, 1.807, 0.639], [-3.832, 4.517, 1.916], [-3.832, 0.903, 1.916], [-1.278, 4.517, 1.916], [-1.278, 0.903, 1.916], [-6.387, 4.517, 1.916], [-6.387, 0.903, 1.916], [-2.555, 0.0, 1.916], [-2.555, 3.613, 1.916], [0.0, 0.0, 1.916], [0.0, 3.613, 1.916], [-5.11, 0.0, 1.916], [-5.11, 3.613, 1.916], [-2.555, 6.323, 3.194], [-2.555, 2.71, 3.194], [0.0, 6.323, 3.194], [0.0, 2.71, 3.194], [-5.11, 6.323, 3.194], [-5.11, 2.71, 3.194], [-1.278, 1.807, 3.194], [-1.278, 5.42, 3.194], [-6.387, 1.807, 3.194], [-6.387, 5.42, 3.194], [-3.832, 1.807, 3.194], [-3.832, 5.42, 3.194], [-5.109, 3.61, 4.452], [-7.666, 3.613, 4.455], [-2.553, 3.608, 4.45], [-1.281, 4.507, 4.476], [-2.55, -0.005, 4.464], [-5.111, 0.002, 4.459], [-7.664, -0.007, 4.461], [-3.831, 4.5, 4.473], [-3.829, 0.889, 4.479], [-6.386, 4.504, 4.479], [-1.273, 0.889, 4.477], [-6.393, 0.889, 4.479], [-1.275, 5.419, 5.707], [-3.829, 5.413, 5.704], [-3.832, 1.799, 5.709], [-1.274, 1.798, 5.708], [-6.383, 1.797, 5.71], [-6.378, 5.418, 5.714], [-2.555, 6.309, 5.754], [-7.66, 2.686, 5.745], [-2.553, 2.687, 5.743], [-5.11, 2.692, 5.746], [-5.102, 6.314, 5.754], [0.007, 6.306, 5.757], [0.002, 3.591, 7.0], [-5.11, 3.595, 7.003], [-2.548, 3.595, 7.008], [-2.553, -0.018, 7.04], [-3.827, 4.457, 7.043], [-1.273, 4.459, 7.041], [0.001, -0.021, 7.046], [-5.102, -0.016, 7.046], [-6.388, 4.464, 7.051], [-1.278, 0.858, 7.067], [-6.385, 0.857, 7.083], [-3.824, 0.863, 7.068], [-3.826, 5.569, 8.044], [-1.281, 5.568, 8.044], [-3.816, 1.941, 8.072], [-1.28, 1.948, 8.061], [-6.38, 1.947, 8.085], [-6.382, 5.555, 8.085], [-2.554, 6.223, 8.304], [-0.001, 6.21, 8.338], [-0.002, 2.608, 8.34], [-5.102, 6.218, 8.342], [-5.093, 2.607, 8.343], [-2.55, 2.624, 8.357], [-4.453, 3.912, 10.559], [-0.632, 3.908, 10.565], [-6.374, 2.673, 12.402], [-6.374, 5.168, 12.445], [-2.546, 2.674, 12.464], [-2.545, 5.166, 12.505], [-4.468, 0.31, 12.547], [-0.631, 0.309, 12.548], [-2.548, 1.538, 14.665], [-6.381, 1.541, 14.625], [-2.548, 6.336, 14.678], [-6.38, 6.333, 14.642], [-4.47, 3.924, 14.635], [-0.635, 3.924, 14.637], [-2.552, 5.151, 16.868], [-6.384, 5.15, 16.833], [-2.55, 2.712, 16.868], [-6.382, 2.719, 16.827], [-4.472, 0.318, 16.849], [-0.638, 0.317, 16.849], [-2.553, 1.562, 19.081], [-6.384, 1.552, 18.996], [-2.554, 6.326, 19.073], [-6.382, 6.302, 19.019], [-4.47, 3.934, 19.103], [-0.642, 3.935, 19.101]]}, "structure_relaxed_in_r2scan": {"lattice_angstrom": [[0.0, 7.227, 0.0], [-7.665, 0.0, 0.0], [-2.547, 1.583, 33.848]], "species": ["La", "La", "Cu", "Cu", "Cu", "Cu", "La", "La", "Cu", "Cu", "La", "N", "N", "N", "N", "N", "N", "B", "B", "B", "B", "B", "B", "B", "N", "N", "N", "N", "B", "N", "B", "N", "B", "B", "B", "N", "N", "N", "N", "B", "N", "B", "N", "B", "B", "B", "B", "B", "N", "N", "N", "N", "N", "N", "B", "B", "B", "B", "N", "N", "N", "N", "N", "N", "B", "B", "B", "B", "B", "B", "N", "N", "N", "N", "N", "N", "B", "B", "B", "B", "B", "B", "N", "N", "N", "N", "N", "N", "B", "B", "B", "B", "B", "B", "N", "N", "N", "N", "N", "N", "B", "B", "B", "B", "B", "B", "N", "N", "N", "N", "N", "N", "B", "B", "B", "B", "B", "B", "N", "N", "N", "N", "N", "N", "B", "B", "B", "B", "B", "B", "B", "B", "B", "N", "B", "B", "B", "N", "N", "N", "N", "N", "B", "B", "B", "B", "B", "B", "N", "N", "N", "N", "N", "N", "B", "B", "B", "B", "N", "N", "B", "B", "N", "N", "N", "N", "B", "B", "B", "B", "B", "B", "N", "N", "N", "N", "N", "N", "La", "La", "Cu", "Cu", "Cu", "Cu", "La", "La", "Cu", "Cu", "Cu", "Cu", "La", "La", "Cu", "Cu", "Cu", "Cu", "La", "La", "Cu", "Cu", "Cu", "Cu", "La", "La"], "cartesian_positions_angstrom": [[-5.698, 6.129, -12.721], [-1.973, 6.127, -12.72], [-3.835, 1.353, -12.602], [-3.836, 3.788, -12.47], [-0.005, 3.75, -12.619], [-0.006, 1.231, -12.491], [-5.862, 2.549, -10.401], [-1.812, 2.547, -10.397], [-3.841, 0.146, -10.494], [-3.838, 5.002, -10.337], [0.001, 6.542, -9.429], [-1.396, 0.99, -8.388], [-6.271, 0.992, -8.388], [-1.283, 4.459, -8.316], [-6.384, 4.459, -8.317], [-3.833, 0.916, -8.31], [-3.834, 4.498, -8.298], [-2.564, 0.232, -8.134], [-5.102, 0.233, -8.136], [-0.001, 3.679, -8.23], [-2.557, 3.826, -8.029], [-5.11, 3.825, -8.03], [-1.259, 1.788, -7.102], [-6.41, 1.791, -7.103], [-0.003, 2.69, -7.053], [-2.551, 6.343, -7.059], [-5.116, 6.344, -7.059], [-2.561, 2.732, -7.011], [-3.833, 1.861, -7.035], [-5.106, 2.73, -7.012], [-3.834, 5.484, -7.04], [-0.0, 6.241, -6.974], [-1.257, 5.435, -7.001], [-6.408, 5.435, -7.001], [-7.663, 7.21, -5.796], [-1.275, 0.897, -5.77], [-6.389, 0.901, -5.77], [-3.834, 0.918, -5.748], [-3.836, 4.535, -5.739], [-2.549, 0.021, -5.742], [-1.286, 4.503, -5.73], [0.0, 3.598, -5.748], [-6.379, 4.504, -5.73], [-5.118, 0.02, -5.742], [-2.556, 3.626, -5.71], [-5.113, 3.622, -5.709], [-1.273, 1.796, -4.488], [-6.395, 1.797, -4.487], [-2.552, 6.328, -4.471], [-7.667, 2.701, -4.472], [-2.556, 2.706, -4.462], [-5.113, 6.327, -4.47], [-5.109, 2.703, -4.46], [-0.001, 6.327, -4.463], [-3.832, 1.807, -4.468], [-3.832, 5.431, -4.473], [-1.269, 5.422, -4.469], [-6.397, 5.422, -4.469], [-1.278, 4.517, -3.194], [-1.278, 0.903, -3.194], [-6.387, 4.517, -3.194], [-6.387, 0.903, -3.194], [-3.832, 4.517, -3.194], [-3.832, 0.903, -3.194], [0.0, 0.0, -3.194], [0.0, 3.613, -3.194], [-5.11, 0.0, -3.194], [-5.11, 3.613, -3.194], [-2.555, 0.0, -3.194], [-2.555, 3.613, -3.194], [0.0, 6.323, -1.916], [0.0, 2.71, -1.916], [-5.11, 6.323, -1.916], [-5.11, 2.71, -1.916], [-2.555, 6.323, -1.916], [-2.555, 2.71, -1.916], [-6.387, 1.807, -1.916], [-6.387, 5.42, -1.916], [-3.832, 1.807, -1.916], [-3.832, 5.42, -1.916], [-1.278, 1.807, -1.916], [-1.278, 5.42, -1.916], [-6.387, 0.903, -0.639], [-6.387, 4.517, -0.639], [-3.832, 0.903, -0.639], [-3.832, 4.517, -0.639], [-1.278, 0.903, -0.639], [-1.278, 4.517, -0.639], [-5.11, 3.613, -0.639], [-5.11, 7.227, -0.639], [-2.555, 3.613, -0.639], [-2.555, 7.227, -0.639], [0.0, 3.613, -0.639], [0.0, 7.227, -0.639], [-5.11, 2.71, 0.639], [-5.11, 6.323, 0.639], [-2.555, 2.71, 0.639], [-2.555, 6.323, 0.639], [-7.665, 2.71, 0.639], [-7.665, 6.323, 0.639], [-3.832, 5.42, 0.639], [-3.832, 1.807, 0.639], [-1.278, 5.42, 0.639], [-1.278, 1.807, 0.639], [-6.387, 5.42, 0.639], [-6.387, 1.807, 0.639], [-3.832, 4.517, 1.916], [-3.832, 0.903, 1.916], [-1.278, 4.517, 1.916], [-1.278, 0.903, 1.916], [-6.387, 4.517, 1.916], [-6.387, 0.903, 1.916], [-2.555, 0.0, 1.916], [-2.555, 3.613, 1.916], [0.0, 0.0, 1.916], [0.0, 3.613, 1.916], [-5.11, 0.0, 1.916], [-5.11, 3.613, 1.916], [-2.555, 6.323, 3.194], [-2.555, 2.71, 3.194], [0.0, 6.323, 3.194], [0.0, 2.71, 3.194], [-5.11, 6.323, 3.194], [-5.11, 2.71, 3.194], [-1.278, 1.807, 3.194], [-1.278, 5.42, 3.194], [-6.387, 1.807, 3.194], [-6.387, 5.42, 3.194], [-3.832, 1.807, 3.194], [-3.832, 5.42, 3.194], [-5.112, 3.61, 4.467], [-7.66, 3.611, 4.466], [-2.554, 3.606, 4.467], [-1.277, 4.51, 4.464], [-2.555, -0.008, 4.472], [-5.11, -0.008, 4.48], [-7.662, -0.007, 4.479], [-3.831, 4.51, 4.464], [-3.831, 0.897, 4.472], [-6.385, 4.512, 4.47], [-1.278, 0.896, 4.472], [-6.385, 0.898, 4.48], [-1.272, 5.422, 5.723], [-3.835, 5.421, 5.724], [-3.832, 1.802, 5.727], [-1.273, 1.804, 5.726], [-6.384, 1.801, 5.739], [-6.386, 5.414, 5.758], [-2.554, 6.32, 5.742], [-7.662, 2.7, 5.744], [-2.553, 2.702, 5.745], [-5.107, 2.7, 5.745], [-5.11, 6.319, 5.757], [0.004, 6.319, 5.755], [0.012, 3.629, 7.032], [-5.119, 3.629, 7.033], [-2.554, 3.63, 7.035], [-2.552, 0.002, 7.068], [-3.832, 4.499, 7.025], [-1.275, 4.498, 7.023], [0.004, -0.02, 7.098], [-5.109, -0.019, 7.1], [-6.386, 4.498, 7.039], [-1.276, 0.891, 7.06], [-6.385, 0.884, 7.089], [-3.828, 0.891, 7.062], [-3.822, 5.608, 8.075], [-1.286, 5.606, 8.075], [-3.823, 1.986, 8.07], [-1.285, 1.985, 8.07], [-6.386, 1.985, 8.108], [-6.386, 5.494, 8.304], [-2.554, 6.273, 8.285], [-0.018, 6.258, 8.326], [-0.012, 2.662, 8.321], [-5.09, 6.259, 8.326], [-5.095, 2.662, 8.321], [-2.554, 2.679, 8.31], [-4.58, 4.344, 10.384], [-0.522, 4.346, 10.386], [-6.382, 3.014, 12.375], [-6.381, 5.51, 12.507], [-2.552, 3.013, 12.401], [-2.551, 5.481, 12.438], [-4.485, 0.671, 12.374], [-0.614, 0.672, 12.378], [-2.549, 1.792, 14.557], [-6.381, 1.823, 14.56], [-2.549, 6.613, 14.59], [-6.38, 6.628, 14.653], [-4.466, 4.196, 14.634], [-0.63, 4.197, 14.635], [-2.55, 5.362, 16.785], [-6.381, 5.381, 16.829], [-2.549, 2.896, 16.807], [-6.382, 2.916, 16.811], [-4.463, 0.538, 16.84], [-0.635, 0.538, 16.84], [-2.55, 1.749, 19.041], [-6.382, 1.753, 19.027], [-2.551, 6.48, 18.998], [-6.382, 6.468, 19.048], [-4.45, 4.09, 19.008], [-0.65, 4.092, 19.008]]}}, {"contact_face": "(11-20)", "contact_strains_percent": [2.9, -6.5], "area_angstrom2": 55.4, "formula": "B84Cu20La14N84", "electron_barrier_eV": 2.35, "hole_barrier_eV": 3.43, "interface_energy_J_per_m2": 2.96, "k_mesh": [4, 4, 1], "largest_force_eV_per_angstrom": 0.222, "relaxation_settled": true, "thickest_mixed_layer_angstrom": 0.0, "contact_atoms": 34, "contact_atoms_over_3.6_angstrom_from_the_semiconductors": 30, "structure_from_the_learned_potential": {"lattice_angstrom": [[0.0, 7.227, 0.0], [-7.665, 0.0, 0.0], [-3.836, -1.799, 33.823]], "species": ["La", "La", "Cu", "Cu", "Cu", "Cu", "La", "La", "N", "N", "N", "N", "N", "N", "B", "B", "B", "B", "B", "B", "N", "N", "N", "N", "B", "N", "B", "N", "B", "B", "B", "B", "N", "N", "N", "N", "N", "N", "B", "B", "B", "B", "B", "B", "N", "N", "N", "N", "N", "N", "B", "B", "B", "B", "B", "B", "N", "N", "N", "N", "N", "N", "B", "B", "B", "B", "B", "B", "N", "N", "N", "N", "N", "N", "B", "B", "B", "B", "B", "B", "N", "N", "N", "N", "N", "N", "B", "B", "B", "B", "B", "B", "N", "N", "N", "N", "N", "N", "B", "B", "B", "B", "B", "B", "N", "N", "N", "N", "N", "N", "B", "B", "B", "B", "B", "B", "N", "N", "N", "N", "N", "N", "B", "B", "B", "B", "B", "B", "B", "B", "B", "B", "B", "B", "N", "N", "N", "N", "N", "N", "B", "B", "B", "B", "B", "B", "N", "N", "N", "N", "N", "N", "B", "B", "B", "B", "N", "N", "B", "B", "N", "N", "N", "N", "B", "B", "B", "B", "B", "B", "N", "N", "N", "N", "N", "N", "La", "La", "Cu", "Cu", "Cu", "Cu", "La", "La", "Cu", "Cu", "Cu", "Cu", "La", "La", "Cu", "Cu", "Cu", "Cu", "La", "La", "Cu", "Cu", "Cu", "Cu", "La", "La"], "cartesian_positions_angstrom": [[-3.843, 5.132, -12.624], [-3.852, 1.518, -12.623], [-1.319, 6.951, -12.599], [-6.37, 6.926, -12.6], [-6.371, 3.338, -12.6], [-1.318, 3.313, -12.597], [-0.025, 5.088, -10.634], [-7.656, 1.472, -10.632], [-6.4, 4.424, -8.337], [-1.268, 4.419, -8.343], [-1.266, 0.807, -8.342], [-6.392, 0.807, -8.333], [-3.835, 4.423, -8.321], [-3.831, 0.803, -8.33], [-7.663, 0.098, -8.075], [-2.558, 0.155, -8.076], [-2.562, 3.764, -8.075], [-7.665, 3.708, -8.08], [-5.1, 0.153, -8.067], [-5.107, 3.768, -8.068], [-2.551, 2.658, -7.066], [-5.113, 2.66, -7.064], [-5.114, 6.274, -7.063], [-2.55, 6.273, -7.07], [-3.834, 5.397, -7.043], [-0.002, 6.266, -7.035], [-3.833, 1.777, -7.051], [0.0, 2.65, -7.046], [-6.389, 1.781, -7.013], [-1.274, 1.78, -7.021], [-1.275, 5.391, -7.022], [-6.389, 5.398, -7.017], [-3.831, 4.5, -5.757], [-1.28, 4.496, -5.755], [-1.281, 0.887, -5.754], [-3.834, 0.886, -5.756], [-6.385, 0.883, -5.75], [-6.385, 4.498, -5.754], [-2.558, 3.606, -5.713], [-0.0, -0.0, -5.698], [-5.106, 3.606, -5.712], [-5.11, -0.006, -5.711], [-2.556, -0.005, -5.713], [0.002, 3.603, -5.705], [-2.556, 2.707, -4.479], [-5.109, 6.32, -4.477], [-2.558, 6.316, -4.48], [-0.002, 6.321, -4.472], [-5.108, 2.707, -4.476], [0.0, 2.705, -4.47], [-3.835, 5.415, -4.457], [-1.276, 5.416, -4.454], [-1.278, 1.805, -4.452], [-6.388, 5.42, -4.454], [-3.831, 1.803, -4.456], [-6.385, 1.805, -4.454], [-1.278, 4.517, -3.194], [-1.278, 0.903, -3.194], [-6.387, 4.517, -3.194], [-6.387, 0.903, -3.194], [-3.832, 4.517, -3.194], [-3.832, 0.903, -3.194], [0.0, 0.0, -3.194], [0.0, 3.613, -3.194], [-5.11, 0.0, -3.194], [-5.11, 3.613, -3.194], [-2.555, 0.0, -3.194], [-2.555, 3.613, -3.194], [0.0, 6.323, -1.916], [0.0, 2.71, -1.916], [-5.11, 6.323, -1.916], [-5.11, 2.71, -1.916], [-2.555, 6.323, -1.916], [-2.555, 2.71, -1.916], [-6.387, 1.807, -1.916], [-6.387, 5.42, -1.916], [-3.832, 1.807, -1.916], [-3.832, 5.42, -1.916], [-1.278, 1.807, -1.916], [-1.278, 5.42, -1.916], [-6.387, 0.903, -0.639], [-6.387, 4.517, -0.639], [-3.832, 0.903, -0.639], [-3.832, 4.517, -0.639], [-1.278, 0.903, -0.639], [-1.278, 4.517, -0.639], [-5.11, 3.613, -0.639], [-5.11, 7.227, -0.639], [-2.555, 3.613, -0.639], [-2.555, 7.227, -0.639], [0.0, 3.613, -0.639], [0.0, 7.227, -0.639], [-5.11, 2.71, 0.639], [-5.11, 6.323, 0.639], [-2.555, 2.71, 0.639], [-2.555, 6.323, 0.639], [-7.665, 2.71, 0.639], [-7.665, 6.323, 0.639], [-3.832, 5.42, 0.639], [-3.832, 1.807, 0.639], [-1.278, 5.42, 0.639], [-1.278, 1.807, 0.639], [-6.387, 5.42, 0.639], [-6.387, 1.807, 0.639], [-3.832, 4.517, 1.916], [-3.832, 0.903, 1.916], [-1.278, 4.517, 1.916], [-1.278, 0.903, 1.916], [-6.387, 4.517, 1.916], [-6.387, 0.903, 1.916], [-2.555, 0.0, 1.916], [-2.555, 3.613, 1.916], [0.0, 0.0, 1.916], [0.0, 3.613, 1.916], [-5.11, 0.0, 1.916], [-5.11, 3.613, 1.916], [-2.555, 6.323, 3.194], [-2.555, 2.71, 3.194], [0.0, 6.323, 3.194], [0.0, 2.71, 3.194], [-5.11, 6.323, 3.194], [-5.11, 2.71, 3.194], [-1.278, 1.807, 3.194], [-1.278, 5.42, 3.194], [-6.387, 1.807, 3.194], [-6.387, 5.42, 3.194], [-3.832, 1.807, 3.194], [-3.832, 5.42, 3.194], [-5.108, -0.004, 4.454], [-2.556, 3.609, 4.454], [-2.555, -0.001, 4.452], [-5.107, 3.613, 4.455], [0.002, 3.605, 4.457], [-7.662, -0.004, 4.453], [-3.831, 4.513, 4.467], [-3.834, 0.9, 4.467], [-1.276, 4.506, 4.474], [-6.387, 0.898, 4.478], [-6.39, 4.508, 4.475], [-1.275, 0.896, 4.476], [-3.834, 5.413, 5.698], [-3.828, 1.799, 5.7], [-6.386, 5.414, 5.704], [-6.386, 1.803, 5.709], [-1.275, 1.8, 5.709], [-1.274, 5.415, 5.707], [-5.108, 2.689, 5.75], [-2.551, 2.692, 5.754], [-5.113, 6.302, 5.748], [-2.555, 6.304, 5.748], [-7.664, 2.692, 5.757], [-7.661, 6.308, 5.751], [-5.106, 3.59, 7.013], [-2.554, -0.022, 7.014], [-2.554, 3.591, 7.017], [-5.106, 7.203, 7.01], [-3.83, 4.456, 7.035], [-3.83, 0.843, 7.038], [-7.667, 3.589, 7.048], [-7.663, -0.025, 7.044], [-6.385, 4.466, 7.059], [-1.276, 0.852, 7.061], [-6.384, 0.855, 7.064], [-1.28, 4.471, 7.067], [-6.388, 5.571, 8.068], [-6.392, 1.965, 8.069], [-1.271, 5.577, 8.073], [-1.27, 1.953, 8.074], [-3.827, 5.526, 8.064], [-3.826, 1.912, 8.066], [-7.659, 6.228, 8.319], [-7.666, 2.618, 8.324], [-5.098, 2.618, 8.336], [-2.561, 6.236, 8.337], [-2.557, 2.62, 8.338], [-5.099, 6.231, 8.334], [-3.851, 6.905, 10.638], [-3.837, 3.292, 10.638], [-5.158, 5.136, 12.589], [-2.539, 1.522, 12.588], [-2.539, 5.145, 12.589], [-5.158, 1.534, 12.589], [-0.021, 3.334, 12.621], [-0.018, 6.947, 12.62], [-6.426, 1.525, 14.73], [-6.426, 5.135, 14.73], [-1.271, 1.521, 14.732], [-1.271, 5.139, 14.733], [-3.849, 3.325, 14.723], [-3.852, 6.938, 14.723], [-2.577, 1.522, 16.907], [-2.577, 5.133, 16.907], [-5.124, 1.519, 16.908], [-5.123, 5.137, 16.908], [-0.016, 3.327, 16.912], [-0.018, 6.941, 16.913], [-6.426, 1.515, 19.086], [-6.426, 5.14, 19.084], [-1.271, 1.526, 19.084], [-1.271, 5.128, 19.083], [-3.854, 3.323, 19.101], [-3.844, 6.936, 19.103]]}, "structure_relaxed_in_r2scan": {"lattice_angstrom": [[0.0, 7.227, 0.0], [-7.665, 0.0, 0.0], [-3.838, -1.778, 33.475]], "species": ["La", "La", "Cu", "Cu", "Cu", "Cu", "La", "La", "N", "N", "N", "N", "N", "N", "B", "B", "B", "B", "B", "B", "N", "N", "N", "N", "B", "N", "B", "N", "B", "B", "B", "B", "N", "N", "N", "N", "N", "N", "B", "B", "B", "B", "B", "B", "N", "N", "N", "N", "N", "N", "B", "B", "B", "B", "B", "B", "N", "N", "N", "N", "N", "N", "B", "B", "B", "B", "B", "B", "N", "N", "N", "N", "N", "N", "B", "B", "B", "B", "B", "B", "N", "N", "N", "N", "N", "N", "B", "B", "B", "B", "B", "B", "N", "N", "N", "N", "N", "N", "B", "B", "B", "B", "B", "B", "N", "N", "N", "N", "N", "N", "B", "B", "B", "B", "B", "B", "N", "N", "N", "N", "N", "N", "B", "B", "B", "B", "B", "B", "B", "B", "B", "B", "B", "B", "N", "N", "N", "N", "N", "N", "B", "B", "B", "B", "B", "B", "N", "N", "N", "N", "N", "N", "B", "B", "B", "B", "N", "N", "B", "B", "N", "N", "N", "N", "B", "B", "B", "B", "B", "B", "N", "N", "N", "N", "N", "N", "La", "La", "Cu", "Cu", "Cu", "Cu", "La", "La", "Cu", "Cu", "Cu", "Cu", "La", "La", "Cu", "Cu", "Cu", "Cu", "La", "La", "Cu", "Cu", "Cu", "Cu", "La", "La"], "cartesian_positions_angstrom": [[-3.837, 5.098, -12.225], [-3.828, 1.485, -12.226], [-1.313, 6.961, -12.47], [-6.351, 6.955, -12.468], [-6.352, 3.348, -12.47], [-1.314, 3.342, -12.468], [-0.004, 5.156, -10.418], [-7.661, 1.542, -10.418], [-6.38, 4.479, -8.287], [-1.285, 4.477, -8.284], [-1.284, 0.865, -8.287], [-6.379, 0.863, -8.286], [-3.833, 4.482, -8.321], [-3.832, 0.869, -8.323], [-7.665, 0.033, -8.226], [-2.56, 0.198, -8.092], [-2.562, 3.812, -8.088], [-7.664, 3.646, -8.227], [-5.102, 0.197, -8.09], [-5.104, 3.812, -8.09], [-2.555, 2.71, -7.05], [-5.109, 2.709, -7.053], [-5.111, 6.322, -7.052], [-2.553, 6.322, -7.054], [-3.832, 5.447, -7.073], [0.001, 6.297, -7.024], [-3.832, 1.832, -7.074], [0.001, 2.682, -7.026], [-6.394, 1.808, -7.056], [-1.27, 1.809, -7.056], [-1.268, 5.422, -7.054], [-6.395, 5.421, -7.055], [-3.833, 4.523, -5.751], [-1.277, 4.517, -5.742], [-1.28, 0.902, -5.745], [-3.832, 0.916, -5.748], [-6.382, 0.903, -5.746], [-6.386, 4.518, -5.742], [-2.553, 3.625, -5.727], [0.001, -0.002, -5.745], [-5.112, 3.624, -5.729], [-5.107, 0.011, -5.729], [-2.557, 0.011, -5.729], [0.001, 3.608, -5.745], [-2.552, 2.707, -4.47], [-5.108, 6.322, -4.47], [-2.555, 6.321, -4.47], [-0.0, 6.322, -4.47], [-5.114, 2.708, -4.47], [0.001, 2.707, -4.468], [-3.832, 5.419, -4.475], [-1.274, 5.418, -4.47], [-1.273, 1.803, -4.472], [-6.389, 5.42, -4.47], [-3.833, 1.811, -4.472], [-6.391, 1.802, -4.472], [-1.278, 4.517, -3.194], [-1.278, 0.903, -3.194], [-6.387, 4.517, -3.194], [-6.387, 0.903, -3.194], [-3.832, 4.517, -3.194], [-3.832, 0.903, -3.194], [0.0, 0.0, -3.194], [0.0, 3.613, -3.194], [-5.11, 0.0, -3.194], [-5.11, 3.613, -3.194], [-2.555, 0.0, -3.194], [-2.555, 3.613, -3.194], [0.0, 6.323, -1.916], [0.0, 2.71, -1.916], [-5.11, 6.323, -1.916], [-5.11, 2.71, -1.916], [-2.555, 6.323, -1.916], [-2.555, 2.71, -1.916], [-6.387, 1.807, -1.916], [-6.387, 5.42, -1.916], [-3.832, 1.807, -1.916], [-3.832, 5.42, -1.916], [-1.278, 1.807, -1.916], [-1.278, 5.42, -1.916], [-6.387, 0.903, -0.639], [-6.387, 4.517, -0.639], [-3.832, 0.903, -0.639], [-3.832, 4.517, -0.639], [-1.278, 0.903, -0.639], [-1.278, 4.517, -0.639], [-5.11, 3.613, -0.639], [-5.11, 7.227, -0.639], [-2.555, 3.613, -0.639], [-2.555, 7.227, -0.639], [0.0, 3.613, -0.639], [0.0, 7.227, -0.639], [-5.11, 2.71, 0.639], [-5.11, 6.323, 0.639], [-2.555, 2.71, 0.639], [-2.555, 6.323, 0.639], [-7.665, 2.71, 0.639], [-7.665, 6.323, 0.639], [-3.832, 5.42, 0.639], [-3.832, 1.807, 0.639], [-1.278, 5.42, 0.639], [-1.278, 1.807, 0.639], [-6.387, 5.42, 0.639], [-6.387, 1.807, 0.639], [-3.832, 4.517, 1.916], [-3.832, 0.903, 1.916], [-1.278, 4.517, 1.916], [-1.278, 0.903, 1.916], [-6.387, 4.517, 1.916], [-6.387, 0.903, 1.916], [-2.555, 0.0, 1.916], [-2.555, 3.613, 1.916], [0.0, 0.0, 1.916], [0.0, 3.613, 1.916], [-5.11, 0.0, 1.916], [-5.11, 3.613, 1.916], [-2.555, 6.323, 3.194], [-2.555, 2.71, 3.194], [0.0, 6.323, 3.194], [0.0, 2.71, 3.194], [-5.11, 6.323, 3.194], [-5.11, 2.71, 3.194], [-1.278, 1.807, 3.194], [-1.278, 5.42, 3.194], [-6.387, 1.807, 3.194], [-6.387, 5.42, 3.194], [-3.832, 1.807, 3.194], [-3.832, 5.42, 3.194], [-5.107, -0.003, 4.471], [-2.56, 3.61, 4.472], [-2.557, -0.005, 4.473], [-5.108, 3.608, 4.473], [0.002, 3.616, 4.473], [-7.667, -0.0, 4.475], [-3.834, 4.513, 4.468], [-3.831, 0.898, 4.466], [-1.279, 4.512, 4.469], [-6.388, 0.899, 4.469], [-6.384, 4.516, 4.47], [-1.279, 0.901, 4.469], [-3.833, 5.412, 5.745], [-3.834, 1.799, 5.743], [-6.386, 5.432, 5.728], [-6.388, 1.818, 5.726], [-1.278, 1.817, 5.727], [-1.279, 5.432, 5.725], [-5.111, 2.709, 5.748], [-2.555, 2.706, 5.743], [-5.11, 6.322, 5.743], [-2.557, 6.322, 5.747], [-7.666, 2.72, 5.749], [-7.664, 6.333, 5.752], [-5.103, 3.617, 7.056], [-2.565, 0.003, 7.056], [-2.563, 3.616, 7.051], [-5.102, 7.229, 7.053], [-3.833, 4.491, 7.029], [-3.834, 0.88, 7.027], [-7.666, 3.64, 7.073], [-7.666, 0.029, 7.074], [-6.388, 4.516, 7.052], [-1.28, 0.904, 7.052], [-6.386, 0.904, 7.051], [-1.279, 4.518, 7.051], [-6.393, 5.619, 8.089], [-6.395, 2.007, 8.089], [-1.272, 5.619, 8.09], [-1.273, 2.006, 8.089], [-3.834, 5.454, 8.23], [-3.833, 1.841, 8.23], [-7.665, 6.289, 8.321], [-7.666, 2.677, 8.321], [-5.118, 2.673, 8.287], [-2.548, 6.286, 8.287], [-2.548, 2.676, 8.286], [-5.118, 6.289, 8.287], [-3.834, 6.962, 10.421], [-3.832, 3.349, 10.421], [-5.146, 5.162, 12.483], [-2.524, 1.549, 12.483], [-2.524, 5.163, 12.484], [-5.146, 1.55, 12.484], [0.0, 3.309, 12.251], [-0.004, 6.922, 12.251], [-6.443, 1.493, 14.531], [-6.443, 5.11, 14.531], [-1.231, 1.495, 14.532], [-1.23, 5.108, 14.532], [-3.837, 3.327, 14.656], [-3.837, 6.94, 14.656], [-2.53, 1.501, 16.747], [-2.53, 5.11, 16.747], [-5.145, 1.496, 16.747], [-5.145, 5.114, 16.747], [-0.003, 3.283, 16.747], [-0.007, 6.896, 16.748], [-6.445, 1.497, 18.962], [-6.446, 5.115, 18.962], [-1.229, 1.503, 18.961], [-1.23, 5.109, 18.962], [-3.842, 3.333, 18.836], [-3.834, 6.947, 18.836]]}}], "notes_on_the_results": {"notes": ["the search could add or remove atoms at the chemical potentials given, as if from a reservoir, and the interface energy includes what that gained; had the two crystals been their only source, with pure elements left over, the same cells would give 3.12 J/m², or less if those elements reacted in turn"]}, "run_times": ["structure search with the learned potential PET-MAD, 2 runs (202 to 204 atoms): 1,135 to 1,158 s each on 16 vCPUs (AMD EPYC).", "r²SCAN relaxation in our DFT code, 2 runs (202 to 204 atoms): 789 to 1,091 s each on 16 vCPUs (Intel Xeon).", "r²SCAN single point in our DFT code (204 atoms): 1,417 s on 16 vCPUs (Intel Xeon).", "r²SCAN single point in our DFT code (202 atoms): 308 s on 16 vCPUs (Intel Xeon)."]}